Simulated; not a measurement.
{"formula": "MoCrRh2", "space_group": "I4/mmm", "property": "relaxed structure and formation energy", "method": {"name": "r²SCAN", "program": "dft", "known_error": "On magnetic metals in our tests, it missed measured formation enthalpies by 0.08 eV per atom and volumes by 2% on average. Its competing phases and elements may have used any of our builds. Put on one zero, their energies agreed within 0.13 meV per atom in nine of ten, but about one magnetic run in fifty ended in another state."}, "notes": ["A learned potential took the relaxation's first steps, and DFT finished it. No distortion of lower symmetry was looked for, except any that an order of spins or orbitals brings, so the crystal may be unstable against one.", "The hull is built from a list of measured and predicted phases of these elements, in the same method. Most of those were relaxed by a learned potential and then loosely by DFT, which in a few left the potential's cell as it was.", "In our tests the cohesive energies of 22 transition metals missed by 0.4 eV per atom on average, and a compound carries its elements' errors in proportion.", "The states at the Fermi level are averaged over about 0.1 eV.", "The formation energy is relative to bcc Mo, antiferromagnetic bcc Cr and fcc Rh.", "Our list of phases has no other structure of this formula, so none was compared.", "r²SCAN puts the magnetic metals Cr, Fe and Co too low in energy beside many of their compounds, so one that has been made can seem unstable, most of all where that element is among its competing phases. In our tests, the formation energies of CoSb, Co₂P, Zr₂Co, HfCo₂, FeGe, FeSi and Cr₃Si lay about 0.1 to 0.2 eV per atom above measured ones, but those of Pt's alloys with Cr or Fe (CrPt₃, FePt, FePt₃ and Fe₃Pt) lay about as far below.", "r²SCAN can give a metal moments that are too large, or that the real one lacks, and can choose the wrong order."], "values": {"formation_energy_eV_per_atom": -0.112, "energy_above_hull_meV_per_atom": 80, "cohesive_energy_eV_per_atom": 5.11, "band_gap_eV": 0.0, "states_at_fermi_level_per_eV_per_atom": 0.88, "unenhanced_sommerfeld_coefficient_mJ_per_K2_per_mol_of_atoms": 2.07, "density_g_per_cm3": 10.54, "volume_Å3_per_atom": 13.93, "magnetic_order": "antiferromagnetic", "kind_of_order_is_decided_in_this_method": true, "net_moment_μB_per_formula_unit": 0.0, "dimensions_of_bonding": 3, "is_polar": false, "nearest_neighbours_Å": {"Cr–Rh": 2.7, "Mo–Rh": 2.7}, "neighbours": {"Mo": "8 Rh at 2.70 Å and 4 Cr at 2.71 Å [cuboctahedron]", "Cr": "8 Rh at 2.70 Å and 4 Mo at 2.71 Å [cuboctahedron]", "Rh": "4 Mo at 2.70 Å, 4 Cr at 2.70 Å and 4 Rh at 2.71 Å [cuboctahedron]"}, "shortest_distances_of_other_pairs_Å": {"Mo–Mo": 3.84, "Cr–Cr": 3.84}, "lowest_mixture_of_other_formulas": [{"formula": "MoRh2", "space_group": "Pnma", "share_of_atoms": 0.75, "formation_energy_eV_per_atom": -0.256, "structure_is_from": "Alexandria"}, {"formula": "Cr", "share_of_atoms": 0.25}], "energy_above_that_mixture_meV_per_atom": 80}, "structure": {"cell": {"a": 3.835, "c": 7.577}, "sites": [["Mo", "2a", 0, 0, 0], ["Cr", "2b", 0, 0, 0.5], ["Rh", "4d", 0, 0.5, 0.25]], "relaxed_in": "r²SCAN", "before_relaxation": {"source": "a calculated one from the Alexandria database", "space_group": "I4/mmm", "cell": {"a": 3.816, "c": 7.667}, "sites": [["Mo", "2a", 0, 0, 0], ["Cr", "2b", 0, 0, 0.5], ["Rh", "4d", 0, 0.5, 0.25]]}}, "run_times": {"relaxation_and_ground_state": ["The learned potential PET-OMat, first guess at the structure, which DFT may not use (4 atoms): 8 s on 4 vCPUs (Intel Xeon).", "r²SCAN single point, 2 runs (4 atoms, spin-polarised): 17 s (147 k-points) and 28 s (800 k-points, light settings) on 4 vCPUs (Intel Xeon).", "r²SCAN relaxation (4 atoms, 800 k-points, spin-polarised, 6 steps): 20 s on 4 vCPUs (Intel Xeon).", "r²SCAN relaxation (4 atoms, 3,888 k-points, spin-polarised, 5 steps): 13 s on 16 vCPUs (AMD EPYC).", "r²SCAN single point, 8 runs: from 10 s (4 atoms, 800 k-points, light settings) to 24 s (8 atoms, 432 k-points, spin-polarised, light settings) on 4 vCPUs, summing to 2.2 min.", "r²SCAN single point, 2 runs (spin-polarised, light settings): 11 s (8 atoms, 500 k-points) and 20 s (16 atoms, 256 k-points) on 16 vCPUs.", "r²SCAN single point with band energies (8 atoms, 810 k-points, bands at 175 k-points, spin-polarised): 23 s on 16 vCPUs (Intel Xeon).", "Together these used 31 vCPU-minutes."]}}